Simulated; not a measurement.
{"formula": "LiCu3TiS4", "space_group": "P-43m", "property": "electric field gradients and quadrupole couplings", "method": {"name": "r²SCAN", "program": "dft", "known_error": "In our tests on 74 crystals, 83 quadrupole couplings of various elements lay typically 10% from the measured ones, and within 25% four times in five, though small ones can be far off."}, "notes": ["The gradients are for atoms at rest. Vzz is the tensor's principal value of largest size. A coupling is the size of eQVzz/h, for the isotope's tabulated quadrupole moment Q (Stone, IAEA, INDC(NDS)-0833, 2021).", "The remaining notes are on the crystal's structure and ground state.", "r²SCAN puts Cu's and Ag's filled d levels too high, so such a compound's gap is typically 0.6 to 1.1 eV too narrow, and can close."], "structure": {"cell": {"a": 5.475}, "sites": [["Li", "1a", 0, 0, 0], ["Cu", "3c", 0, 0.5, 0.5], ["Ti", "1b", 0.5, 0.5, 0.5], ["S", "4e", 0.2603, 0.2603, 0.2603]], "relaxed_in": "r²SCAN", "starting_structure": "a calculated one, made by putting other elements into a structure from the Materials Project or the Crystallography Open Database and relaxing it with the learned potential PET-OMat"}, "values": {"sites": {"Li": {"Vzz_1e21_V_per_m2": 0.0}, "Cu": {"Vzz_1e21_V_per_m2": -1.17, "asymmetry": 0.0, "Vzz_axis": "along ⟨100⟩", "isotope": "63Cu", "quadrupole_coupling_size_MHz": 6.24, "highest_NQR_line_MHz": 3.12}, "Ti": {"Vzz_1e21_V_per_m2": 0.0}, "S": {"Vzz_1e21_V_per_m2": -4.0, "asymmetry": 0.0, "isotope": "33S", "quadrupole_coupling_size_MHz": 6.72, "highest_NQR_line_MHz": 3.36}}}, "ground_state": {"method": "r²SCAN", "program": "dft", "energy_above_hull_meV_per_atom": 0, "magnetic_order": "none"}, "notes_on_the_results": {"notes": ["Among the atoms of Cu, Vzz lies along 3 different directions.", "By Löwdin's projections, Cu's d orbitals hold 9.76 electrons, and dxy + dx²−y² − (dxz + dyz)/2 − dz² is +0.03, with z along the axis of Vzz. These counts move charge from anions to cations, so they compare only between sites with like neighbours, and to about 0.03 electron. A positive imbalance makes Vzz more positive, but uneven p orbitals, which aren't counted, often outweigh it."]}, "run_times": {"this_property": ["r²SCAN single point with electric field gradients (9 atoms, 256 k-points): 5 s on 4 vCPUs (AMD EPYC).", "r²SCAN single point (9 atoms, 256 k-points): 7 s on 4 vCPUs (AMD EPYC).", "Together these used 48 vCPU-seconds."]}}